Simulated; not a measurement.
{"material": "amorphous Si₇₉Al₁₁Mg₁₀ oxide", "family": "silicate glasses and oxynitrides", "design": {"base": "Si", "second": "Al", "second_percent": 11, "third": "Mg", "third_percent": 10, "fourth": null, "fourth_percent": 0, "nitrogen": 0}, "nominal_atomic_percent": {"Al": 3.87, "Mg": 3.51, "O": 64.85, "Si": 27.77}, "method": "One cell of this glass, which learned potentials quenched from the melt and DFT then relaxed. One cell's values scatter about the glass's. Springs kept the hot anions from pairing. So fast a quench leaves more disorder than a real glass has, and the composition may really crystallise or unmix. VASP then calculated the cells in r²SCAN+rVV10 at one k-point, without spin. A cell counts as relaxed if no force is over 0.15 eV/Å. A learned potential proposes how the ions follow a strain or a field, and directions in which it slides are pinned. That can leave one cell's modulus a fifth too high. The moduli are Voigt's averages, an upper bound. Neighbours are counted within 1.32 times the cation's usual distance to its three nearest anions, and their means are over the cations. The mean bond length averages each kind of bond's median. The formation energy is from the elements' crystals and molecules, whose runs had their own cutoff and k-meshes, with no correction. The electrons' responses are plain r²SCAN's. The spectrum is of independent electrons on a finer mesh, with the empty bands raised by HSE06's shift. Tauc's line is fitted where α is 30,000 to 200,000 per cm, and no gap is given where it ends well below the cells' lowest transitions. The index is at 633 nm, from ε∞ in a finite field, with that spectrum's dispersion.", "check_against_measurements": {"summary": "Against measurements on dense films and bulk glasses of oxides and oxynitrides, this method's mean error, and its root-mean-square error in a change, were: density 1% low and 5% (45 cases); Young's modulus 18% low and 21% (29 cases); index 1% high and 3% (34 cases); dielectric constant κ 3% low and 37% (76 cases); Tauc gap 13% low and 23% (31 cases, and 1 with no value). Over amorphous materials of all sorts, they were 1% high and 2% for 50 bond lengths, and 1% high and 13% for 53 coordination numbers. No formation energy or thermal conductivity was compared.", "properties": {"density": {"bar": "met", "least_change_taken_as_resolved": "12%"}, "Young's modulus": {"bar": "missed, with an error in a change of 21% (23% among films), against a bar of 11% and 64% for predicting no change", "least_change_taken_as_resolved": "26%"}, "refractive index": {"bar": "missed, with an error in a change of 4.1% among films, against a bar of 3.5% and 19% for predicting no change", "least_change_taken_as_resolved": "7%"}, "dielectric constant κ": {"bar": "missed, with an error in a change of 37% (45% among films), against a bar of 15% and 90% for predicting no change", "least_change_taken_as_resolved": "45%"}, "Tauc gap": {"bar": "missed, with an error in a change of 23%, against a bar of 9% and 39% for predicting no change", "least_change_taken_as_resolved": "26%"}, "mean bond length": {"bar": "missed, with an error in a change of 2.7% among films, against a bar of 2% and 22% for predicting no change", "least_change_taken_as_resolved": "4%"}, "mean coordination number": {"bar": "missed, with an error in a change of 13% (15% among films), against a bar of 10% and 69% for predicting no change", "least_change_taken_as_resolved": "17%"}}}, "atoms_in_the_cell": {"Al": 4, "Mg": 3, "O": 65, "Si": 28}, "density_g_per_cm3": 2.398, "youngs_modulus_gpa": 79.607, "mean_coordination": 4.086, "mean_bond_length_angstrom": 1.69, "formation_energy_ev_per_atom": -3.011, "bulk_modulus_gpa": 52.571, "shear_modulus_gpa": 31.904, "failures": [], "structure_from_the_learned_potential": {"cubic_cell_side_angstrom": 11.195, "positions_angstrom": {"Al": [[6.692, 8.019, 7.491], [7.232, 10.566, 5.868], [10.154, 11.001, 2.311], [4.718, 0.795, 6.558]], "Mg": [[6.911, 1.089, 8.925], [10.719, 0.211, 5.608], [8.308, 0.23, 0.161]], "O": [[1.435, 1.085, 4.805], [2.0, 8.808, 0.549], [4.59, 2.498, 6.762], [3.85, 1.971, 0.979], [4.651, 4.861, 5.642], [3.946, 5.94, 9.747], [1.429, 5.303, 9.547], [9.844, 0.598, 3.875], [0.273, 9.905, 2.334], [8.002, 2.197, 2.87], [6.916, 9.511, 0.484], [10.562, 0.909, 7.305], [8.473, 7.719, 1.752], [4.29, 8.111, 4.373], [3.145, 4.454, 7.76], [0.058, 3.276, 4.308], [7.189, 8.739, 9.019], [0.508, 5.968, 7.157], [3.816, 11.136, 7.805], [8.563, 2.503, 8.006], [7.201, 0.125, 4.319], [2.413, 3.488, 5.51], [7.181, 1.784, 11.037], [5.073, 8.133, 10.486], [7.444, 4.148, 1.428], [2.854, 8.315, 9.223], [8.546, 10.345, 2.026], [9.489, 6.027, 0.096], [6.52, 4.192, 3.878], [8.932, 10.043, 5.995], [9.695, 4.232, 6.163], [5.097, 7.438, 7.892], [1.987, 7.307, 5.463], [8.287, 7.57, 6.908], [0.688, 9.796, 9.743], [4.662, 1.639, 9.637], [3.01, 3.528, 10.276], [10.344, 3.558, 0.302], [11.136, 7.445, 1.517], [7.137, 4.306, 6.426], [2.681, 0.317, 2.64], [6.315, 8.995, 5.867], [11.136, 7.321, 9.315], [1.226, 1.809, 0.769], [10.048, 0.923, 0.923], [6.404, 0.385, 7.033], [10.169, 4.866, 9.063], [2.228, 9.809, 4.708], [3.071, 10.73, 10.33], [6.419, 6.589, 4.942], [5.497, 3.735, 10.975], [8.411, 2.131, 5.448], [4.084, 0.439, 4.965], [8.03, 4.125, 10.194], [9.713, 8.725, 10.889], [10.804, 1.83, 9.717], [2.06, 7.948, 2.934], [6.579, 8.7, 3.179], [11.057, 5.911, 4.648], [2.265, 2.821, 2.968], [5.67, 10.647, 9.731], [9.869, 9.275, 8.217], [9.092, 4.543, 3.548], [10.751, 8.179, 5.989], [8.692, 0.354, 9.368]], "Si": [[2.484, 1.71, 1.797], [7.778, 3.804, 2.944], [4.197, 0.096, 9.331], [0.193, 5.862, 8.722], [6.251, 9.188, 10.22], [1.554, 2.717, 4.418], [10.942, 2.044, 0.12], [4.242, 7.437, 9.259], [6.201, 4.987, 5.25], [8.431, 3.302, 6.577], [8.319, 1.227, 4.107], [4.276, 2.713, 10.806], [2.168, 9.38, 10.253], [10.264, 4.508, 4.668], [7.581, 9.048, 1.94], [3.727, 3.78, 6.426], [5.894, 8.078, 4.534], [9.416, 8.696, 6.782], [9.733, 1.32, 8.573], [2.682, 8.279, 4.377], [2.702, 0.096, 4.268], [0.478, 6.85, 5.816], [10.618, 8.815, 9.529], [2.914, 4.797, 9.301], [9.721, 7.452, 0.755], [1.055, 8.581, 1.841], [7.054, 3.37, 0.051], [9.529, 4.613, 10.532]]}}, "structure_relaxed_by_dft": {"cubic_cell_side_angstrom": 11.159, "positions_angstrom": {"Al": [[6.686, 7.972, 7.475], [7.213, 10.54, 5.858], [10.13, 10.972, 2.303], [4.708, 0.794, 6.533]], "Mg": [[6.902, 1.1, 8.896], [10.718, 0.177, 5.584], [8.281, 0.234, 0.169]], "O": [[1.439, 1.084, 4.794], [1.999, 8.767, 0.533], [4.55, 2.491, 6.737], [3.86, 1.943, 0.971], [4.62, 4.859, 5.632], [3.916, 5.918, 9.742], [1.399, 5.288, 9.548], [9.825, 0.593, 3.869], [0.273, 9.865, 2.323], [7.995, 2.19, 2.852], [6.89, 9.483, 0.491], [10.53, 0.909, 7.261], [8.448, 7.699, 1.765], [4.283, 8.101, 4.367], [3.115, 4.452, 7.75], [0.046, 3.26, 4.264], [7.183, 8.688, 9.001], [0.514, 5.945, 7.137], [3.809, 11.081, 7.764], [8.542, 2.496, 7.989], [7.169, 0.13, 4.31], [2.377, 3.503, 5.498], [7.144, 1.779, 11.009], [5.048, 8.109, 10.457], [7.403, 4.151, 1.423], [2.844, 8.296, 9.17], [8.521, 10.326, 2.027], [9.43, 6.013, 0.084], [6.489, 4.158, 3.881], [8.906, 10.006, 5.957], [9.672, 4.23, 6.14], [5.093, 7.389, 7.871], [2.006, 7.272, 5.461], [8.277, 7.52, 6.882], [0.68, 9.783, 9.703], [4.659, 1.634, 9.588], [2.977, 3.493, 10.244], [10.305, 3.553, 0.297], [11.108, 7.401, 1.502], [7.108, 4.301, 6.426], [2.675, 0.295, 2.626], [6.305, 8.967, 5.873], [11.086, 7.307, 9.285], [1.233, 1.805, 0.764], [10.022, 0.923, 0.919], [6.392, 0.398, 7.018], [10.116, 4.849, 9.015], [2.207, 9.778, 4.708], [3.067, 10.703, 10.298], [6.406, 6.567, 4.935], [5.464, 3.739, 10.924], [8.375, 2.138, 5.431], [4.09, 0.429, 4.94], [7.986, 4.11, 10.149], [9.673, 8.714, 10.863], [10.792, 1.826, 9.678], [2.063, 7.918, 2.929], [6.558, 8.684, 3.186], [11.039, 5.897, 4.618], [2.281, 2.803, 2.959], [5.663, 10.608, 9.692], [9.828, 9.261, 8.179], [9.051, 4.552, 3.529], [10.738, 8.161, 5.961], [8.673, 0.35, 9.35]], "Si": [[2.492, 1.692, 1.787], [7.745, 3.792, 2.935], [4.192, 0.09, 9.289], [0.18, 5.847, 8.697], [6.237, 9.152, 10.191], [1.546, 2.714, 4.398], [10.916, 2.041, 0.115], [4.224, 7.405, 9.23], [6.173, 4.969, 5.246], [8.408, 3.302, 6.564], [8.299, 1.224, 4.098], [4.259, 2.697, 10.761], [2.159, 9.356, 10.207], [10.231, 4.5, 4.638], [7.555, 9.029, 1.947], [3.693, 3.781, 6.414], [5.882, 8.056, 4.538], [9.394, 8.661, 6.748], [9.713, 1.313, 8.54], [2.678, 8.253, 4.373], [2.701, 0.092, 4.256], [0.492, 6.825, 5.796], [10.57, 8.803, 9.496], [2.881, 4.779, 9.292], [9.686, 7.429, 0.753], [1.06, 8.542, 1.83], [7.015, 3.368, 0.05], [9.484, 4.6, 10.487]]}}, "run_times": ["melt and quench on the learned potential PET-MAD-S 1.6 (with VASP's single points, to correct its pressure), 6 runs (100 to 102 atoms): 3,183 to 8,749 s each on 4 vCPUs (AMD EPYC, Intel Xeon).", "r²SCAN+rVV10 relaxation in VASP, 6 runs (100 to 102 atoms): 252 to 607 s each on 16 vCPUs (AMD EPYC).", "r²SCAN response to a field in VASP, 4 runs (100 to 102 atoms): 1,159 to 1,453 s each on 16 vCPUs (AMD EPYC, Intel Xeon).", "r²SCAN response to a field in VASP (again, by damped steps, as the Born charges had missed their sum rule), 3 runs (100 to 102 atoms): 2,326 to 2,534 s each on 16 vCPUs (AMD EPYC).", "r²SCAN+rVV10 force constants in VASP, 4 runs (100 to 102 atoms): 354 to 738 s each on 16 vCPUs (AMD EPYC).", "r²SCAN+rVV10 elastic constants in VASP, 6 runs (100 to 102 atoms): 497 to 924 s each on 16 vCPUs (AMD EPYC, Intel Xeon).", "HSE06 levels in VASP, 4 runs (100 to 102 atoms): 102 to 164 s each on 16 vCPUs (AMD EPYC, Intel Xeon).", "r²SCAN optical spectrum in VASP, 4 runs (100 to 102 atoms): 374 to 702 s each on 16 vCPUs (AMD EPYC)."]}